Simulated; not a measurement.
{"formula": "ZrAuGa", "space_group": "P-6m2", "property": "electric field gradients and quadrupole couplings", "method": {"name": "r²SCAN", "program": "dft", "known_error": "These runs use's own PAW data, which differ from the ground state's."}, "notes": ["The gradients are for atoms at rest. Vzz is the tensor's principal value of largest size. A coupling is the size of eQVzz/h, for the isotope's tabulated quadrupole moment Q (Stone, IAEA, INDC(NDS)-0833, 2021). A site's number counts its element's sites in the structure's order.", "Spin–orbit coupling is left out, which can move the gradients at and beside Au. In our tests it moved some heavy elements' by next to nothing, and Bi's in Bi₂Se₃ by over half."], "caution": "Some of these results are doubtful; see the notes after them.", "structure": {"cell": {"a": 4.344, "c": 6.796}, "sites": [["Zr", "1a", 0, 0, 0], ["Zr", "1b", 0, 0, 0.5], ["Au", "2h", "1/3", "2/3", 0.2119], ["Ga", "2i", "2/3", "1/3", 0.2888]], "relaxed_in": "r²SCAN", "starting_structure": "a calculated one from the Materials Project"}, "values": {"sites": {"Zr1": {"Vzz_1e21_V_per_m2": -4.72, "asymmetry": 0.0, "isotope": "91Zr", "quadrupole_coupling_size_MHz": 20.1, "highest_NQR_line_MHz": 6.03}, "Zr2": {"Vzz_1e21_V_per_m2": -7.0, "asymmetry": 0.0, "isotope": "91Zr", "quadrupole_coupling_size_MHz": 29.8, "highest_NQR_line_MHz": 8.93}, "Au": {"Vzz_1e21_V_per_m2": 6.99, "asymmetry": 0.0, "Vzz_axis": "along c", "isotope": "197Au", "quadrupole_coupling_size_MHz": 92.4, "highest_NQR_line_MHz": 46.2}, "Ga": {"Vzz_1e21_V_per_m2": 7.42, "asymmetry": 0.0, "isotope": "69Ga", "quadrupole_coupling_size_MHz": 30.7, "highest_NQR_line_MHz": 15.3}}}, "ground_state": {"method": "r²SCAN", "program": "dft", "energy_above_hull_meV_per_atom": 0, "magnetic_order": "none"}, "notes_on_the_results": {"notes": ["By Löwdin's projections in the DFT code, Au's d orbitals hold 9.49 electrons, and dxy + dx²−y² − (dxz + dyz)/2 − dz² is −0.09, with z along the axis of Vzz. These counts move charge from anions to cations, so they compare only between sites with like neighbours, and to about 0.03 electron. A positive imbalance makes Vzz more positive, but uneven p orbitals, which aren't counted, often outweigh it.", "The gradient at Au is less sure than the known error says. Those of linear gold(I) were 11 to 38% too small, and those of square-planar gold(III) up to 1.9 mm/s off, most of all where the measured one is near zero.", "At Zr1, Zr2 and Ga, a coarser mesh of k-points may change the gradient by up to a quarter, or by 0.04 × 10²¹ V/m² where it is small.", "The remaining notes are on the crystal's structure and ground state.", "Learned potentials relaxed some other structures of this formula and put them higher, and DFT didn't calculate them, so one may still be lower."]}, "run_times": {"this_property": ["r²SCAN single point with electric field gradients (6 atoms, 4,332 k-points): 93 s on 4 vCPUs (Intel Xeon).", "r²SCAN single point with electric field gradients on a coarser k-mesh as a check (6 atoms, 2,250 k-points): 30 s on 4 vCPUs (Intel Xeon).", "r²SCAN single point (6 atoms, 1,152 k-points): 13 s on 4 vCPUs (AMD EPYC).", "Together these used 9.1 vCPU-minutes."]}}